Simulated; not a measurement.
{"material": "Pm-3m BaNbO₃(110) on Pbam Y₄C₅(010)", "family": "joints between two conductors", "design": {"substrate": "Y4C5", "film": "BaNbO3", "fit": 1}, "method": "One abrupt interface between two stoichiometric slabs in vacuum, at 0 K, with the film strained to the substrate. Indices are on the axes of each space group's standard setting. Each crystal was relaxed beforehand in r²SCAN+rVV10 in VASP. The learned potential PET-MAD ranked its faces and endings, and with D3 chose the arrangement, and but for magnetic metals and some other magnets set the film's thinning and inner displacements and each slab's far face, which DFT holds as they are. r²SCAN+rVV10 in our DFT code (PAW, 480 eV, dipole correction) relaxed up to 6 Å on each side of the interface, and the same atoms of each slab alone, for up to three pairs of endings. The values are those of the pair with the highest work of separation less the cost of its two cuts, which is the potential's less what the bare slabs gain in DFT.", "check_against_measurements": {"summary": "The works were compared with published values for 30 pairs. The 6 pairs of solid elements, whose values rest on estimated surface energies, were 0.27 J/m² off (root mean square), but the 24 of a metal on a carbide, nitride or boride, mostly measured as liquid drops and then raised by 28% (the median by which the solid metals' calculated surface energies exceed their liquids' measured surface tensions), were 1.3 J/m² too high on average, and their differences hardly beat predicting none (1.15 against 1.26 J/m²). The work functions of 41 faces, nearly all of elements, were 0.31 eV off, and 0.11 eV too low on average. Works between other compounds, and the distance, are unchecked. About a fifth of the library was added after this comparison: most of its magnets, ordered alloys and semimetals, every crystal of over 24 atoms, and those with Pr, Nd or a noble gas.", "properties": {"work of separation": {"bar": "missed, with an error in a change of 1.18 J/m², against a bar of 0.45 and 1.44 for predicting no change", "least_change_taken_as_resolved": "1.45 J/m²"}, "contact potential": {"bar": "missed, with an error in a change of 0.41 eV, against a bar of 0.30 and 0.82 for predicting no change", "least_change_taken_as_resolved": "0.45 eV"}}}, "warnings": ["BaNbO₃ is taken to have no magnetic order, and so has no spin here, whether or not r²SCAN would give it a moment.", "Nothing tests how far the two crystals would react in time, or whether this interface could be grown. Other faces, endings or oxygen contents can give very different values."], "caution": "Some of these results are doubtful; see the notes after them.", "substrate": {"formula": "Y4C5", "space_group": "Pbam", "lattice_lengths_A": [6.567, 11.939, 3.661], "face": "(010)", "cells_in_the_ending": 1, "outer_planes_before_relaxing": "C, Y at 0.5 Å, C at 0.9 Å, C at 1.3 Å", "on_the_relaxed_bare_face": "each element's outermost atom lies at a depth of 0.0 Å for C and 0.3 Å for Y", "bare_work_function_eV": 2.94}, "film": {"formula": "BaNbO3", "space_group": "Pm-3m", "lattice_lengths_A": [4.087, 4.087, 4.087], "face": "(110)", "cells_in_the_ending": 1, "outer_planes_before_relaxing": "O, BaNbO at 1.4 Å, O₂ at 2.9 Å (the cut goes through a plane of O₂, and leaves it partly filled, with O)", "on_the_relaxed_bare_face": "each element's outermost atom lies at a depth of 0.0 Å for O, 1.0 Å for Ba and 1.1 Å for Nb", "note": "The lattice lengths are the unstrained crystal's, and the bare levels the strained film's.", "bare_work_function_eV": 3.25}, "fit": "5 cells of BaNbO₃(110) on 5 of Y₄C₅(010), with [1-1-2] along [10-2], in 120.2 Å² and 190 atoms; the film is strained by +4.4% and −2.5% in the plane and −0.8% along its normal", "values": {"work_of_separation_J_per_m2": 1.68, "shortest_distance_across_A": 1.96, "contact_potential_eV": 0.31}, "standard_errors": {}, "definitions": {"work_of_separation_J_per_m2": "The energy to part the interface into two relaxed slabs, with the film still strained.", "shortest_distance_across_A": "The shortest distance between an atom of the substrate and one of the film.", "contact_potential_eV": "The film's work function less the substrate's, on the bare faces that join."}, "search": ["the learned potential PET-MAD, with D3's dispersion, relaxed 32 placings of 2 pairs of endings, and has a work of separation of 1.63 J/m² for this one", "Y₄C₅ ends, before relaxing and in one cell of its face, in C, Y at 0.5 Å, C at 0.9 Å, C at 1.3 Å", "BaNbO₃ ends, before relaxing and in one cell of its face, in O, BaNbO at 1.4 Å, O₂ at 2.9 Å (the cut goes through a plane of O₂, and leaves it partly filled, with O)"], "other_endings": ["in the same DFT with Y₄C₅ ending in Y, C at 0.5 Å, Y at 1.0 Å, C at 2.4 Å, which ranks 0.31 J/m² behind: contact potential +0.10 eV and work of separation 1.43 J/m², with a bare work function of 3.15 eV for Y₄C₅ and Nb–C nearest across (its joined cell's furthest atom, of Nb, moved 1.64 Å; less sure, for a rearranged joined cell, a rearranged bare slab and the start of a reaction or of mixing)"], "bonding": "shortest distance across 1.96 Å (Nb–C, the film's atom first); contacts within 1.17 times their covalent radii and 0.7 Å of both atoms' shortest: Nb–C 3.3 per nm² at 1.96–2.12 Å, O–Y 5.0 per nm² at 2.17–2.75 Å, Ba–C 1.7 per nm² at 2.72–3.20 Å, Ba–Y 1.7 per nm² at 3.50–4.16 Å", "structure": {"cell_A": [[-7.323, 6.567, 0.0], [-10.984, -6.567, 0.0], [0.0, 0.0, 35.84]], "symbols": "Y C Y C Y C C Y C Y C Y C Y C C Y C Y C Y C Y C C Y C Y C Y C Y C C Y C Y C Y C Y C C Y C Y C Y C Y C C Y C Y C Y C Y C C Y C Y C Y C Y C C Y C Y C Y C Y C C Y C Y C Y C Y C C Y C O Ba Nb O O O Ba Nb O O O Ba Nb O O O Ba Nb O O O Ba Nb O O O Ba Nb O O O Ba Nb O O O Ba Nb O O O Ba Nb O O O Ba Nb O O O Ba Nb O O O Ba Nb O O O Ba Nb O O O Ba Nb O O O Ba Nb O O O Ba Nb O O O Ba Nb O O O Ba Nb O O O Ba Nb O O O Ba Nb O O", "substrate_atoms": 90, "positions_from_the_learned_potential_A": [[-5.5, -1.56, 6.61], [-14.65, -0.08, 7.1], [-12.81, 1.58, 7.49], [-5.49, -2.56, 8.81], [-7.32, -0.71, 9.42], [-12.81, 0.96, 9.77], [-5.49, -2.37, 10.13], [-7.32, -3.99, 10.59], [-12.82, 0.66, 11.07], [-5.48, -1.73, 12.46], [-7.31, -3.3, 12.95], [-12.92, 1.69, 13.55], [-5.7, -0.82, 14.84], [-7.5, -2.8, 15.96], [-12.88, 2.2, 16.19], [-5.66, -1.08, 16.1], [-14.71, 0.36, 16.63], [-13.47, 2.39, 17.42], [-9.16, 5.01, 6.61], [-10.99, -0.08, 7.1], [-9.15, 1.58, 7.49], [-9.15, 4.01, 8.81], [-3.66, -0.71, 9.42], [-9.15, 0.96, 9.77], [-9.16, 4.19, 10.13], [-10.98, 2.58, 10.59], [-9.16, 0.66, 11.07], [-9.21, 4.87, 12.41], [-11.1, 3.21, 12.98], [-9.23, 1.74, 13.36], [-3.09, -0.31, 14.16], [-11.06, 3.92, 15.39], [-9.27, 2.31, 15.69], [-1.98, -0.74, 14.81], [-11.01, 0.54, 16.31], [-9.22, 2.02, 17.04], [-16.48, -1.56, 6.61], [-7.33, -0.08, 7.1], [-5.49, 1.58, 7.49], [-5.49, 4.01, 8.81], [-7.32, 5.86, 9.42], [-5.49, 0.96, 9.77], [-5.49, 4.19, 10.13], [-7.32, 2.58, 10.59], [-5.49, 0.66, 11.07], [-5.49, 4.84, 12.47], [-7.31, 3.29, 12.95], [-5.29, 1.5, 13.34], [-16.36, -0.27, 14.6], [-7.49, 3.88, 15.27], [-5.47, 2.13, 15.55], [-16.58, -1.19, 15.48], [-7.41, 0.65, 16.14], [-5.71, 2.56, 16.73], [-12.82, -1.56, 6.61], [-3.66, -0.08, 7.1], [-1.83, 1.58, 7.49], [-12.82, -2.56, 8.81], [-14.64, -0.71, 9.42], [-1.83, 0.96, 9.77], [-12.82, -2.37, 10.13], [-3.66, 2.58, 10.59], [-1.83, 0.66, 11.07], [-12.83, -1.67, 12.42], [-14.62, -3.29, 12.99], [-12.81, -4.9, 13.47], [-12.88, -0.73, 14.79], [-14.64, -2.73, 15.45], [-12.79, -4.38, 15.98], [-12.78, -1.13, 16.03], [-3.65, 0.56, 16.46], [-12.73, -4.65, 17.34], [-9.16, -1.56, 6.61], [-7.33, 6.49, 7.1], [-9.15, -4.99, 7.49], [-9.15, -2.56, 8.81], [-10.98, -0.71, 9.42], [-16.48, 0.96, 9.77], [-9.16, -2.37, 10.13], [-10.98, -3.99, 10.59], [-16.48, 0.66, 11.07], [-9.11, -1.68, 12.44], [-11.0, -3.22, 12.94], [-9.12, -4.8, 13.43], [-9.37, -0.32, 14.56], [-11.05, -2.76, 15.26], [-9.29, -4.45, 15.92], [-9.19, -1.18, 15.53], [-11.06, -6.09, 16.19], [-9.16, -4.61, 17.26], [-12.68, -0.73, 29.23], [-14.51, 0.93, 28.14], [-11.32, -0.44, 28.06], [-11.41, 1.56, 28.03], [-15.43, -1.38, 26.63], [-12.49, -0.75, 26.5], [-11.42, 1.56, 25.16], [-14.01, -1.08, 25.16], [-14.38, 0.89, 25.17], [-12.55, -0.75, 23.72], [-15.48, -1.41, 23.72], [-14.42, 0.96, 22.28], [-11.07, -0.42, 22.25], [-11.52, 1.57, 22.29], [-15.49, -1.49, 20.91], [-12.57, -0.8, 20.8], [-11.82, 1.59, 19.65], [-14.15, -1.29, 19.57], [-14.45, 0.67, 19.42], [-15.07, -1.45, 17.94], [-7.55, 4.53, 29.23], [-2.06, -0.38, 28.14], [-6.2, 4.81, 28.06], [-17.27, 0.25, 28.03], [-10.3, 3.88, 26.63], [-7.37, 4.51, 26.5], [-17.27, 0.24, 25.16], [-8.89, 4.18, 25.16], [-1.93, -0.42, 25.17], [-7.42, 4.5, 23.72], [-10.35, 3.85, 23.72], [-1.94, -0.47, 22.22], [-5.99, 4.8, 22.34], [-17.25, 0.26, 22.31], [-10.57, 3.96, 20.71], [-7.28, 4.58, 20.96], [-17.39, 0.05, 19.5], [-9.39, 4.29, 18.99], [-1.76, -0.47, 19.51], [-3.17, -1.86, 17.55], [-6.09, -3.35, 29.23], [-7.92, -1.7, 28.14], [-12.06, 3.5, 28.06], [-4.82, -1.06, 28.03], [-8.84, -4.0, 26.63], [-5.9, -3.37, 26.5], [-4.83, -1.07, 25.16], [-7.42, -3.7, 25.16], [-7.79, -1.73, 25.17], [-5.96, -3.38, 23.72], [-8.89, -4.03, 23.72], [-7.8, -1.69, 22.13], [-11.85, 3.56, 22.27], [-4.87, -1.08, 22.36], [-9.0, -4.04, 20.69], [-6.14, -3.31, 20.76], [-5.45, -1.22, 19.1], [-7.54, -3.95, 18.95], [-7.2, 0.41, 18.28], [-8.0, -2.24, 18.38], [-11.95, -4.67, 29.23], [-13.78, -3.01, 28.14], [-10.59, -4.38, 28.06], [-10.68, -2.38, 28.03], [-3.71, 1.25, 26.63], [-11.76, -4.69, 26.5], [-10.68, -2.38, 25.16], [-2.3, 1.55, 25.16], [-13.65, -3.05, 25.17], [-11.82, -4.69, 23.72], [-3.76, 1.22, 23.72], [-13.63, -3.14, 22.33], [-10.36, -4.36, 22.2], [-10.72, -2.4, 22.25], [-3.67, 1.23, 21.04], [-11.74, -4.73, 20.76], [-10.77, -2.52, 19.19], [-2.36, 1.48, 19.23], [-13.62, -3.14, 19.57], [-4.09, 0.92, 18.54], [-6.82, 0.59, 29.23], [-8.65, 2.24, 28.14], [-5.47, 0.87, 28.06], [-5.55, 2.88, 28.03], [-9.57, -0.06, 26.63], [-6.63, 0.57, 26.5], [-5.56, 2.87, 25.16], [-8.16, 0.24, 25.16], [-8.52, 2.21, 25.17], [-6.69, 0.56, 23.72], [-9.62, -0.09, 23.72], [-8.52, 2.16, 22.24], [-5.18, 0.89, 22.24], [-5.56, 2.86, 22.38], [-9.72, -0.05, 20.89], [-6.54, 0.61, 20.98], [-5.85, 2.74, 19.39], [-8.96, 0.92, 18.66], [-8.64, 2.54, 19.69], [-10.56, -0.2, 18.3]], "relaxed_positions_A": [[-5.5, -1.56, 6.61], [-14.65, -0.08, 7.1], [-12.81, 1.58, 7.49], [-5.49, -2.56, 8.81], [-7.32, -0.71, 9.42], [-12.81, 0.96, 9.77], [-5.49, -2.37, 10.13], [-7.32, -3.99, 10.59], [-12.82, 0.66, 11.07], [-5.48, -1.73, 12.46], [-7.33, -3.29, 13.03], [-12.86, 1.69, 13.44], [-5.59, -0.72, 14.81], [-7.42, -2.82, 15.48], [-12.9, 2.26, 16.16], [-5.63, -1.14, 16.03], [-14.72, 0.29, 16.34], [-13.59, 2.36, 17.32], [-9.16, 5.01, 6.61], [-10.99, -0.08, 7.1], [-9.15, 1.58, 7.49], [-9.15, 4.01, 8.81], [-3.66, -0.71, 9.42], [-9.15, 0.96, 9.77], [-9.16, 4.19, 10.13], [-10.98, 2.58, 10.59], [-9.16, 0.66, 11.07], [-9.19, 4.86, 12.43], [-11.03, 3.22, 12.98], [-9.18, 1.67, 13.39], [-3.01, -0.39, 14.19], [-11.02, 3.87, 15.4], [-9.26, 2.21, 15.71], [-1.96, -0.83, 14.88], [-11.01, 0.47, 16.29], [-9.23, 1.88, 17.04], [-16.48, -1.56, 6.61], [-7.33, -0.08, 7.1], [-5.49, 1.58, 7.49], [-5.49, 4.01, 8.81], [-7.32, 5.86, 9.42], [-5.49, 0.96, 9.77], [-5.49, 4.19, 10.13], [-7.32, 2.58, 10.59], [-5.49, 0.66, 11.07], [-5.48, 4.8, 12.49], [-7.29, 3.24, 12.98], [-5.33, 1.48, 13.37], [-16.62, -0.37, 14.58], [-7.48, 3.88, 15.28], [-5.48, 2.08, 15.64], [-16.49, -1.27, 15.51], [-7.4, 0.6, 16.21], [-5.65, 2.5, 16.82], [-12.82, -1.56, 6.61], [-3.66, -0.08, 7.1], [-1.83, 1.58, 7.49], [-12.82, -2.56, 8.81], [-14.64, -0.71, 9.42], [-1.83, 0.96, 9.77], [-12.82, -2.37, 10.13], [-3.66, 2.58, 10.59], [-1.83, 0.66, 11.07], [-12.83, -1.72, 12.47], [-14.61, -3.34, 13.04], [-12.85, -4.95, 13.48], [-12.84, -0.39, 14.65], [-14.61, -2.86, 15.5], [-12.75, -4.48, 16.02], [-12.8, -1.27, 15.61], [-3.57, 0.48, 16.57], [-12.75, -4.66, 17.42], [-9.16, -1.56, 6.61], [-7.33, 6.49, 7.1], [-9.15, -4.99, 7.49], [-9.15, -2.56, 8.81], [-10.98, -0.71, 9.42], [-16.48, 0.96, 9.77], [-9.16, -2.37, 10.13], [-10.98, -3.99, 10.59], [-16.48, 0.66, 11.07], [-9.15, -1.71, 12.43], [-11.0, -3.3, 12.98], [-9.18, -4.9, 13.39], [-9.2, -0.48, 14.61], [-11.01, -2.85, 15.31], [-9.26, -4.43, 15.84], [-9.22, -1.18, 15.7], [-11.03, -6.13, 16.32], [-8.93, -4.47, 17.16], [-12.8, -0.75, 29.38], [-14.63, 0.9, 28.29], [-11.44, -0.47, 28.21], [-11.53, 1.54, 28.18], [-15.55, -1.4, 26.78], [-12.61, -0.77, 26.65], [-11.54, 1.53, 25.31], [-14.13, -1.1, 25.31], [-14.5, 0.87, 25.32], [-12.67, -0.78, 23.87], [-15.6, -1.43, 23.87], [-14.54, 0.96, 22.44], [-11.16, -0.43, 22.43], [-11.59, 1.54, 22.46], [-15.65, -1.54, 20.96], [-12.67, -0.78, 20.92], [-11.95, 1.6, 19.73], [-14.23, -1.22, 19.73], [-14.58, 0.77, 19.74], [-14.78, -1.23, 17.96], [-7.67, 4.5, 29.38], [-2.18, -0.41, 28.29], [-6.32, 4.79, 28.21], [-17.39, 0.22, 28.18], [-10.42, 3.85, 26.78], [-7.49, 4.48, 26.65], [-17.39, 0.22, 25.31], [-9.01, 4.15, 25.31], [-2.05, -0.45, 25.32], [-7.54, 4.48, 23.87], [-10.47, 3.82, 23.87], [-2.08, -0.46, 22.37], [-6.15, 4.76, 22.49], [-17.41, 0.2, 22.48], [-10.59, 3.9, 20.89], [-7.44, 4.52, 21.1], [-17.47, 0.08, 19.69], [-9.44, 4.33, 19.24], [-1.82, -0.43, 19.68], [-3.19, -1.98, 17.75], [-6.21, -3.38, 29.38], [-8.04, -1.72, 28.29], [-12.18, 3.47, 28.21], [-4.94, -1.09, 28.18], [-8.96, -4.03, 26.78], [-6.02, -3.4, 26.65], [-4.95, -1.1, 25.31], [-7.54, -3.73, 25.31], [-7.91, -1.76, 25.32], [-6.08, -3.4, 23.87], [-9.01, -4.06, 23.87], [-7.95, -1.74, 22.1], [-11.98, 3.54, 22.45], [-4.93, -1.08, 22.53], [-9.18, -4.2, 20.94], [-6.03, -3.3, 21.11], [-5.54, -1.28, 19.22], [-7.76, -4.05, 18.81], [-7.28, 0.27, 18.35], [-8.07, -2.27, 19.31], [-12.07, -4.69, 29.38], [-13.9, -3.04, 28.29], [-10.71, -4.41, 28.21], [-10.8, -2.41, 28.18], [-3.83, 1.22, 26.78], [-11.88, -4.71, 26.65], [-10.8, -2.41, 25.31], [-2.42, 1.52, 25.31], [-13.77, -3.07, 25.32], [-11.94, -4.72, 23.87], [-3.88, 1.19, 23.87], [-13.76, -3.17, 22.45], [-10.48, -4.4, 22.38], [-10.85, -2.43, 22.41], [-3.84, 1.24, 21.17], [-11.87, -4.75, 20.96], [-10.8, -2.48, 19.45], [-2.46, 1.51, 19.3], [-13.7, -3.09, 19.68], [-4.15, 0.86, 18.63], [-6.94, 0.56, 29.38], [-8.77, 2.22, 28.29], [-5.59, 0.85, 28.21], [-5.67, 2.85, 28.18], [-9.69, -0.09, 26.78], [-6.75, 0.54, 26.65], [-5.68, 2.84, 25.31], [-8.28, 0.21, 25.31], [-8.64, 2.18, 25.32], [-6.81, 0.54, 23.87], [-9.74, -0.12, 23.87], [-8.65, 2.15, 22.33], [-5.31, 0.86, 22.38], [-5.7, 2.83, 22.52], [-9.87, -0.1, 21.02], [-6.66, 0.57, 21.1], [-5.97, 2.65, 19.52], [-9.04, 0.83, 18.69], [-8.78, 2.46, 19.74], [-10.73, -0.21, 18.36]], "largest_force_eV_per_A": 0.233}, "notes_on_the_results": {"warnings": ["The joined cell has rearranged, moving an atom of C in Y₄C₅ by 1.4 Å and an atom of O in BaNbO₃ by 2.5 Å, and another search could end elsewhere.", "Alone, the slab of BaNbO₃ has rearranged, moving an atom of O by 3.0 Å. Its bare levels are that slab's, and the work is measured against it."]}, "run_times": ["structure search with the learned potential PET-MAD and D3 (190 atoms): 534 s on 16 vCPUs (Intel Xeon).", "r²SCAN+rVV10 relaxation of a slab in our DFT code, 7 runs (90 to 190 atoms): 183 to 1,642 s each on 16 vCPUs (AMD EPYC).", "r²SCAN+rVV10 single point of a slab in our DFT code, 2 runs (190 atoms): 203 to 231 s each on 60 vCPUs (AMD EPYC, Intel Xeon).", "r²SCAN+rVV10 single point of a slab in our DFT code, 3 runs (90 to 100 atoms): 81 to 177 s each on 16 vCPUs (AMD EPYC)."]}